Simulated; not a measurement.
{"formula": "NaPmSe2", "space_group": "R-3m", "property": "band gap", "method": {"name": "HSE06, without phonons or spin–orbit coupling", "program": "our DFT code", "known_error": "In our tests on six semiconductors with 4f electrons in the core, HSE06's gap was narrower than the measured one, mostly an edge of absorption, by 0.35 eV on average and by up to 0.6."}, "notes": ["Real 4f levels can lie within the gap, and absorb light below it.", "Coordinates of k are in the reciprocal axes of the conventional cell.", "The remaining notes are on the crystal's structure and ground state.", "Pm is calculated as trivalent, with its 4f electrons held in the core, so their moment and levels are left out. Its PAW file is pslibrary's, regenerated with an added f projector that was set by agreement with VASP."], "structure": {"cell": {"a": 4.218, "c": 20.627}, "sites": [["Na", "3a", 0, 0, 0], ["Pm", "3b", 0, 0, 0.5], ["Se", "6c", 0, 0, 0.2463]], "relaxed_in": "r²SCAN+rVV10", "starting_structure": "a calculated one from the Alexandria database"}, "values": {"band_gap_eV": 2.53, "gap_type": "indirect", "valence_top_at": "Γ", "conduction_bottom_at": "zone-boundary point k = (0, 0.5, 1)", "least_direct_gap_eV": 3.39, "least_direct_gap_at": "zone-boundary point k = (0, 0.5, 1)"}, "ground_state": {"method": "r²SCAN+rVV10", "program": "our DFT code", "energy_above_hull_meV_per_atom": 0, "band_gap_eV": 2.08, "magnetic_order_without_4f_moments": "none"}, "run_times": {"this_property": ["Our DFT code, HSE06 single point with band energies (4 atoms, 108 k-points, bands at 1 k-point): 15 s on 16 vCPUs (Intel Xeon)."]}}